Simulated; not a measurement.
{"material": "amorphous Dy₀.₇Si₀.₃O₁.₆₅ on 4H-SiC", "family": "amorphous insulators on GaN and silicon carbide", "design": {"channel": "4H-SiC", "host": "Dy", "guest": "Si", "share": 0.3, "nitrogen": 0}, "what": "one periodic stack of amorphous Dy₀.₇Si₀.₃O₁.₆₅ and 4H-SiC(0001), with two interfaces", "formula": "Dy26C120H24O73Si131", "method": "Quenched from the melt with the learned potential PET-MAD, and partly relaxed in r²SCAN (our DFT code) with the channel's inner planes held. The barriers use this stack's line-up, HSE06 edges for the channel, and dielectric-dependent PBE0 edges for the vibrating glass. The channel is two mirrored halves, whose backs are capped with hydrogen and face each other across a gap.", "check_against_measurements": {"summary": "Barriers for holes were compared with 18 photoemission values from three groups, mostly of simple oxides on GaN. A change of insulator within one group's values was 0.63 eV off, against 1.03 eV for predicting no change, but among the metal oxides alone it was hardly better than predicting no change. Barriers for electrons failed the same check (1.6 eV off, no better than no change), and oxynitrides, the interface's own dipole and the other properties are unchecked.", "properties": {"barrier for holes": {"bar": "missed, with an error in a change of 0.63 eV, where 0.5 was allowed and predicting no change gives 1.03", "least_change_taken_as_resolved": "0.65 eV"}}, "failed": {"barrier for electrons": "an error in a change of 1.63 eV, against a bar of 0.50 and 1.60 for predicting no change"}}, "known_limit": "Against 12 measured cases on GaN and SiC, ten of this method's conduction edges were within about 0.8 eV, as often high as low. MgO's was about 3 eV too low, and that of an oxide of Al and Ti 1.5 eV too high. So a change in the barrier for electrons between insulators was no better than predicting none. Where our DFT code holds a lanthanide's 4f shell in the core, it uses pslibrary's PAW files with an added f projector. That projector was set by agreement with VASP, so a repeat in VASP isn't wholly independent.", "caveats": ["The learned potential treated Dy as Y. DFT has Dy with its 4f shell in the core, so the edges leave out any 4f levels.", "By our own rule, a cell is partly crystallised if its cations' strongest Bragg peak is over half a perfect crystal's. Glassy ones have 0.15 to 0.4 of it, and some lie between.", "The hybrid's gaps of these glasses can miss those of real films by about 2 eV either way. Silica's is 9.9 eV against a measured 8.9 (Afanas'ev and Stesmans, 2000), and MgO's barriers on GaN are 2.3 eV for holes and 0.1 for electrons, against a measured 1.2 and 2.8 (Supardan and colleagues, 2019)."], "quench_ps": 13.8, "partly_crystallised": false, "strongest_bragg_peak_of_the_cations": 0.285, "barriers_ev": {"electrons": 0.931, "holes": 2.436}, "r2scan_gap_at_one_k_point_ev": 2.767, "largest_force_left_ev_angstrom": 0.025, "structure_from_learned_potential": {"lattice_angstrom": [[9.228, 5.328, 0.0], [-9.228, 5.328, 0.0], [0.0, 0.0, 46.014]], "sites_fractional": [["Si", 0.9976, 0.5029, 0.595], ["Si", 0.1603, 0.8299, 0.596], ["Si", 0.0039, 0.0022, 0.5961], ["Si", 0.1685, 0.3336, 0.5949], ["Si", 0.3296, 0.6704, 0.5954], ["Si", 0.3335, 0.1643, 0.5971], ["Si", 0.4958, 0.5023, 0.5958], ["Si", 0.6605, 0.8322, 0.596], ["Si", 0.4973, 0.0001, 0.5949], ["Si", 0.6664, 0.3319, 0.5958], ["Si", 0.8248, 0.6632, 0.597], ["Si", 0.8331, 0.1656, 0.5964], ["C", 0.1633, 0.6672, 0.5814], ["C", 0.3291, 0.9976, 0.5823], ["C", 0.169, 0.1669, 0.5819], ["C", 0.3313, 0.5025, 0.5818], ["C", 0.4978, 0.8346, 0.5814], ["C", 0.4988, 0.3336, 0.5832], ["C", 0.6629, 0.6669, 0.5822], ["C", 0.8331, 0.9993, 0.5831], ["C", 0.6672, 0.1663, 0.5821], ["C", 0.8297, 0.5, 0.582], ["C", 0.9945, 0.8307, 0.5829], ["C", 0.9988, 0.3334, 0.5828], ["Si", 0.1662, 0.667, 0.5407], ["Si", 0.3322, 0.9995, 0.5411], ["Si", 0.1674, 0.1665, 0.541], ["Si", 0.3331, 0.5006, 0.5408], ["Si", 0.4997, 0.8335, 0.5407], ["Si", 0.4996, 0.3333, 0.5414], ["Si", 0.6662, 0.6668, 0.5411], ["Si", 0.8332, 0.9999, 0.5414], ["Si", 0.6671, 0.1667, 0.541], ["Si", 0.8325, 0.5002, 0.541], ["Si", 0.9987, 0.8326, 0.5413], ["Si", 0.9996, 0.3332, 0.5411], ["C", 0.1667, 0.5, 0.5273], ["C", 0.3333, 0.8333, 0.5273], ["C", 0.1667, 1.0, 0.5273], ["C", 0.3333, 0.3333, 0.5273], ["C", 0.5, 0.6667, 0.5273], ["C", 0.5, 0.1667, 0.5273], ["C", 0.6667, 0.5, 0.5273], ["C", 0.8333, 0.8333, 0.5273], ["C", 0.6667, 1.0, 0.5273], ["C", 0.8333, 0.3333, 0.5273], ["C", 0.0, 0.6667, 0.5273], ["C", 0.0, 0.1667, 0.5273], ["Si", 0.1667, 0.5, 0.4861], ["Si", 0.3333, 0.8333, 0.4861], ["Si", 0.1667, 1.0, 0.4861], ["Si", 0.3333, 0.3333, 0.4861], ["Si", 0.5, 0.6667, 0.4861], ["Si", 0.5, 0.1667, 0.4861], ["Si", 0.6667, 0.5, 0.4861], ["Si", 0.8333, 0.8333, 0.4861], ["Si", 0.6667, 1.0, 0.4861], ["Si", 0.8333, 0.3333, 0.4861], ["Si", 0.0, 0.6667, 0.4861], ["Si", 0.0, 0.1667, 0.4861], ["C", 0.1667, 0.6667, 0.4724], ["C", 0.3333, 0.0, 0.4724], ["C", 0.1667, 0.1667, 0.4724], ["C", 0.3333, 0.5, 0.4724], ["C", 0.5, 0.8333, 0.4724], ["C", 0.5, 0.3333, 0.4724], ["C", 0.6667, 0.6667, 0.4724], ["C", 0.8333, 0.0, 0.4724], ["C", 0.6667, 0.1667, 0.4724], ["C", 0.8333, 0.5, 0.4724], ["C", 0.0, 0.8333, 0.4724], ["C", 0.0, 0.3333, 0.4724], ["Si", 0.1667, 0.6667, 0.4314], ["Si", 0.3333, 0.0, 0.4314], ["Si", 0.1667, 0.1667, 0.4314], ["Si", 0.3333, 0.5, 0.4314], ["Si", 0.5, 0.8333, 0.4314], ["Si", 0.5, 0.3333, 0.4314], ["Si", 0.6667, 0.6667, 0.4314], ["Si", 0.8333, 0.0, 0.4314], ["Si", 0.6667, 0.1667, 0.4314], ["Si", 0.8333, 0.5, 0.4314], ["Si", 0.0, 0.8333, 0.4314], ["Si", 0.0, 0.3333, 0.4314], ["C", 1.0, 0.5, 0.4178], ["C", 0.1667, 0.8333, 0.4178], ["C", 0.0, 0.0, 0.4178], ["C", 0.1667, 0.3333, 0.4178], ["C", 0.3333, 0.6667, 0.4178], ["C", 0.3333, 0.1667, 0.4178], ["C", 0.5, 0.5, 0.4178], ["C", 0.6667, 0.8333, 0.4178], ["C", 0.5, 1.0, 0.4178], ["C", 0.6667, 0.3333, 0.4178], ["C", 0.8333, 0.6667, 0.4178], ["C", 0.8333, 0.1667, 0.4178], ["Si", 1.0, 0.5, 0.3767], ["Si", 0.1667, 0.8333, 0.3767], ["Si", 0.0, 0.0, 0.3767], ["Si", 0.1667, 0.3333, 0.3767], ["Si", 0.3333, 0.6667, 0.3767], ["Si", 0.3333, 0.1667, 0.3767], ["Si", 0.5, 0.5, 0.3767], ["Si", 0.6667, 0.8333, 0.3767], ["Si", 0.5, 1.0, 0.3767], ["Si", 0.6667, 0.3333, 0.3767], ["Si", 0.8333, 0.6667, 0.3767], ["Si", 0.8333, 0.1667, 0.3767], ["C", 0.1667, 0.6667, 0.363], ["C", 0.3333, 0.0, 0.363], ["C", 0.1667, 0.1667, 0.363], ["C", 0.3333, 0.5, 0.363], ["C", 0.5, 0.8333, 0.363], ["C", 0.5, 0.3333, 0.363], ["C", 0.6667, 0.6667, 0.363], ["C", 0.8333, 0.0, 0.363], ["C", 0.6667, 0.1667, 0.363], ["C", 0.8333, 0.5, 0.363], ["C", 0.0, 0.8333, 0.363], ["C", 0.0, 0.3333, 0.363], ["H", 0.1667, 0.6667, 0.3397], ["H", 0.3333, 0.0, 0.3397], ["H", 0.1667, 0.1667, 0.3397], ["H", 0.3333, 0.5, 0.3397], ["H", 0.5, 0.8333, 0.3397], ["H", 0.5, 0.3333, 0.3397], ["H", 0.6667, 0.6667, 0.3397], ["H", 0.8333, 0.0, 0.3397], ["H", 0.6667, 0.1667, 0.3397], ["H", 0.8333, 0.5, 0.3397], ["H", 0.0, 0.8333, 0.3397], ["H", 0.0, 0.3333, 0.3397], ["Si", 0.0033, 0.5004, 0.0013], ["Si", 0.1724, 0.8386, 0.9991], ["Si", 0.0032, 0.0023, 0.9987], ["Si", 0.1697, 0.333, 0.9995], ["Si", 0.3342, 0.6622, 0.999], ["Si", 0.3365, 0.1738, 0.9993], ["Si", 0.507, 0.5047, 1.0], ["Si", 0.6692, 0.8334, 0.0006], ["Si", 0.4972, 0.9988, 0.999], ["Si", 0.6694, 0.3343, 0.0001], ["Si", 0.837, 0.6692, 0.0021], ["Si", 0.8353, 0.1683, 0.0007], ["C", 0.1691, 0.6688, 0.0128], ["C", 0.3356, 0.0044, 0.0133], ["C", 0.1681, 0.1676, 0.0138], ["C", 0.3371, 0.4987, 0.0134], ["C", 0.5005, 0.8332, 0.0125], ["C", 0.5054, 0.3372, 0.013], ["C", 0.6699, 0.6689, 0.0153], ["C", 0.8353, 0.0017, 0.013], ["C", 0.6657, 0.1656, 0.0131], ["C", 0.8359, 0.5, 0.0139], ["C", 0.0048, 0.8361, 0.0131], ["C", 0.0031, 0.3342, 0.0141], ["Si", 0.1671, 0.6672, 0.0544], ["Si", 0.3335, 0.0008, 0.0544], ["Si", 0.1669, 0.1668, 0.0545], ["Si", 0.3341, 0.4996, 0.0545], ["Si", 0.4999, 0.8333, 0.0542], ["Si", 0.5008, 0.334, 0.0545], ["Si", 0.6667, 0.6669, 0.0554], ["Si", 0.8339, 0.0004, 0.0545], ["Si", 0.6659, 0.1661, 0.0546], ["Si", 0.8335, 0.4997, 0.0551], ["Si", 0.0015, 0.8344, 0.0545], ["Si", 0.0008, 0.3334, 0.055], ["C", 0.1667, 0.5, 0.0683], ["C", 0.3333, 0.8333, 0.0683], ["C", 0.1667, 1.0, 0.0683], ["C", 0.3333, 0.3333, 0.0683], ["C", 0.5, 0.6667, 0.0683], ["C", 0.5, 0.1667, 0.0683], ["C", 0.6667, 0.5, 0.0683], ["C", 0.8333, 0.8333, 0.0683], ["C", 0.6667, 1.0, 0.0683], ["C", 0.8333, 0.3333, 0.0683], ["C", 0.0, 0.6667, 0.0683], ["C", 0.0, 0.1667, 0.0683], ["Si", 0.1667, 0.5, 0.1094], ["Si", 0.3333, 0.8333, 0.1094], ["Si", 0.1667, 1.0, 0.1094], ["Si", 0.3333, 0.3333, 0.1094], ["Si", 0.5, 0.6667, 0.1094], ["Si", 0.5, 0.1667, 0.1094], ["Si", 0.6667, 0.5, 0.1094], ["Si", 0.8333, 0.8333, 0.1094], ["Si", 0.6667, 1.0, 0.1094], ["Si", 0.8333, 0.3333, 0.1094], ["Si", 0.0, 0.6667, 0.1094], ["Si", 0.0, 0.1667, 0.1094], ["C", 0.1667, 0.6667, 0.1231], ["C", 0.3333, 0.0, 0.1231], ["C", 0.1667, 0.1667, 0.1231], ["C", 0.3333, 0.5, 0.1231], ["C", 0.5, 0.8333, 0.1231], ["C", 0.5, 0.3333, 0.1231], ["C", 0.6667, 0.6667, 0.1231], ["C", 0.8333, 0.0, 0.1231], ["C", 0.6667, 0.1667, 0.1231], ["C", 0.8333, 0.5, 0.1231], ["C", 0.0, 0.8333, 0.1231], ["C", 0.0, 0.3333, 0.1231], ["Si", 0.1667, 0.6667, 0.1642], ["Si", 0.3333, 0.0, 0.1642], ["Si", 0.1667, 0.1667, 0.1642], ["Si", 0.3333, 0.5, 0.1642], ["Si", 0.5, 0.8333, 0.1642], ["Si", 0.5, 0.3333, 0.1642], ["Si", 0.6667, 0.6667, 0.1642], ["Si", 0.8333, 0.0, 0.1642], ["Si", 0.6667, 0.1667, 0.1642], ["Si", 0.8333, 0.5, 0.1642], ["Si", 0.0, 0.8333, 0.1642], ["Si", 0.0, 0.3333, 0.1642], ["C", 1.0, 0.5, 0.1777], ["C", 0.1667, 0.8333, 0.1777], ["C", 0.0, 0.0, 0.1777], ["C", 0.1667, 0.3333, 0.1777], ["C", 0.3333, 0.6667, 0.1777], ["C", 0.3333, 0.1667, 0.1777], ["C", 0.5, 0.5, 0.1777], ["C", 0.6667, 0.8333, 0.1777], ["C", 0.5, 1.0, 0.1777], ["C", 0.6667, 0.3333, 0.1777], ["C", 0.8333, 0.6667, 0.1777], ["C", 0.8333, 0.1667, 0.1777], ["Si", 1.0, 0.5, 0.2189], ["Si", 0.1667, 0.8333, 0.2189], ["Si", 0.0, 0.0, 0.2189], ["Si", 0.1667, 0.3333, 0.2189], ["Si", 0.3333, 0.6667, 0.2189], ["Si", 0.3333, 0.1667, 0.2189], ["Si", 0.5, 0.5, 0.2189], ["Si", 0.6667, 0.8333, 0.2189], ["Si", 0.5, 1.0, 0.2189], ["Si", 0.6667, 0.3333, 0.2189], ["Si", 0.8333, 0.6667, 0.2189], ["Si", 0.8333, 0.1667, 0.2189], ["C", 0.1667, 0.6667, 0.2326], ["C", 0.3333, 0.0, 0.2326], ["C", 0.1667, 0.1667, 0.2326], ["C", 0.3333, 0.5, 0.2326], ["C", 0.5, 0.8333, 0.2326], ["C", 0.5, 0.3333, 0.2326], ["C", 0.6667, 0.6667, 0.2326], ["C", 0.8333, 0.0, 0.2326], ["C", 0.6667, 0.1667, 0.2326], ["C", 0.8333, 0.5, 0.2326], ["C", 0.0, 0.8333, 0.2326], ["C", 0.0, 0.3333, 0.2326], ["H", 0.1667, 0.6667, 0.2558], ["H", 0.3333, 0.0, 0.2558], ["H", 0.1667, 0.1667, 0.2558], ["H", 0.3333, 0.5, 0.2558], ["H", 0.5, 0.8333, 0.2558], ["H", 0.5, 0.3333, 0.2558], ["H", 0.6667, 0.6667, 0.2558], ["H", 0.8333, 0.0, 0.2558], ["H", 0.6667, 0.1667, 0.2558], ["H", 0.8333, 0.5, 0.2558], ["H", 0.0, 0.8333, 0.2558], ["H", 0.0, 0.3333, 0.2558], ["O", 0.2347, 0.5129, 0.6824], ["Si", 0.0019, 0.4745, 0.7714], ["Si", 0.8362, 0.3326, 0.9517], ["Dy", 0.8182, 0.2409, 0.8763], ["Dy", 0.0351, 0.3719, 0.6589], ["Dy", 0.1674, 0.596, 0.7172], ["O", 0.7186, 0.6908, 0.919], ["Dy", 0.1612, 0.1639, 0.7916], ["O", 0.1922, 0.8517, 0.9633], ["O", 0.5309, 0.8556, 0.882], ["O", 0.7269, 0.5178, 0.8758], ["Dy", 0.8388, 0.9553, 0.659], ["Si", 0.3349, 0.9273, 0.9416], ["O", 0.8339, 0.19, 0.9651], ["O", 0.0596, 0.3895, 0.7488], ["O", 0.8354, 0.1628, 0.6333], ["O", 0.2786, 0.5932, 0.8838], ["O", 0.3959, 0.7308, 0.8148], ["O", 0.1544, 0.1374, 0.7407], ["O", 0.1655, 0.3306, 0.9639], ["Dy", 0.7801, 0.8505, 0.7844], ["O", 0.3425, 0.1954, 0.9645], ["O", 0.5969, 0.3754, 0.8082], ["O", 0.9856, 0.5819, 0.7481], ["O", 0.83, 0.8135, 0.7381], ["O", 0.3292, 0.6835, 0.6304], ["O", 0.4965, 0.0099, 0.6303], ["O", 0.603, 0.9252, 0.7777], ["O", 0.166, 0.0055, 0.8265], ["O", 0.3359, 0.1561, 0.6331], ["Dy", 0.3158, 0.9423, 0.6637], ["O", 0.2572, 0.0649, 0.6938], ["O", 0.1601, 0.7772, 0.6964], ["Dy", 0.522, 0.2816, 0.9064], ["O", 0.824, 0.6687, 0.9666], ["O", 0.8087, 0.6482, 0.6329], ["Dy", 0.2906, 0.3789, 0.8687], ["O", 0.9746, 0.1606, 0.6859], ["O", 0.3753, 0.3518, 0.7718], ["O", 0.6751, 0.8138, 0.9651], ["O", 0.6134, 0.387, 0.753], ["O", 0.1441, 0.3082, 0.9055], ["O", 0.2362, 0.379, 0.822], ["Dy", 0.6025, 0.4395, 0.6624], ["O", 0.8102, 0.0328, 0.8761], ["Si", 0.7836, 0.7437, 0.7057], ["Si", 0.0472, 0.8494, 0.8114], ["O", 0.019, 0.0134, 0.6318], ["O", 0.539, 0.5283, 0.9642], ["Si", 0.6534, 0.6066, 0.8886], ["O", 0.9367, 0.8474, 0.6878], ["O", 0.3655, 0.6977, 0.7429], ["O", 0.0692, 0.8975, 0.7773], ["O", 0.4917, 0.5113, 0.6315], ["O", 0.1383, 0.5506, 0.7925], ["O", 0.3403, 0.2103, 0.8768], ["Dy", 0.5113, 0.9341, 0.7326], ["O", 0.6647, 0.9066, 0.8294], ["O", 0.4783, 0.9908, 0.963], ["Dy", 0.2125, 0.2038, 0.6645], ["O", 0.319, 0.7927, 0.9208], ["Si", 0.6868, 0.6763, 0.953], ["Dy", 0.167, 0.1536, 0.9353], ["O", 0.6506, 0.8298, 0.6316], ["Dy", 0.1655, 0.6012, 0.8385], ["Dy", 0.9765, 0.6631, 0.6629], ["Si", 0.5286, 0.8931, 0.81], ["Dy", 0.3984, 0.2406, 0.7254], ["Dy", 0.3692, 0.0492, 0.8535], ["O", 0.3411, 0.0477, 0.9194], ["O", 0.944, 0.465, 0.6888], ["Dy", 0.8164, 0.5327, 0.8319], ["O", 0.9865, 0.4774, 0.9646], ["O", 0.2812, 0.8212, 0.8645], ["Dy", 0.448, 0.6481, 0.6623], ["O", 0.4887, 0.4824, 0.8961], ["O", 0.9392, 0.4372, 0.8503], ["O", 0.5924, 0.184, 0.8751], ["O", 0.7391, 0.1697, 0.7375], ["O", 0.6035, 0.2732, 0.6919], ["O", 0.995, 0.511, 0.6305], ["O", 0.4053, 0.3753, 0.6872], ["Dy", 0.3452, 0.5582, 0.7815], ["O", 0.6918, 0.3365, 0.9635], ["O", 0.0565, 0.7111, 0.8228], ["Si", 0.3592, 0.7698, 0.888], ["Dy", 0.9527, 0.1649, 0.7357], ["O", 0.0072, 0.0074, 0.9638], ["Dy", 0.7838, 0.4011, 0.7227], ["Si", 0.6781, 0.8854, 0.8648], ["O", 0.6679, 0.3239, 0.6317], ["Dy", 0.6256, 0.1923, 0.7801], ["O", 0.6747, 0.7316, 0.8659], ["O", 0.7583, 0.582, 0.699], ["O", 0.661, 0.7677, 0.6904], ["Si", 0.5495, 0.4381, 0.7804], ["O", 0.5014, 0.0281, 0.8166], ["O", 0.4335, 0.0721, 0.7497], ["Dy", 0.0953, 0.9101, 0.7285], ["O", 0.1474, 0.8201, 0.6318], ["O", 0.1739, 0.3304, 0.6303], ["O", 0.8565, 0.3463, 0.9176], ["O", 0.5069, 0.9461, 0.6857], ["Dy", 0.6554, 0.1489, 0.6612], ["O", 0.9365, 0.0824, 0.7805], ["O", 0.8725, 0.7796, 0.8182], ["Dy", 0.177, 0.497, 0.9325], ["O", 0.8481, 0.3802, 0.7875], ["O", 0.5886, 0.6057, 0.7833], ["O", 0.3191, 0.6401, 0.9646]]}, "structure_after_r2scan": {"lattice_angstrom": [[9.228, 5.328, 0.0], [-9.228, 5.328, 0.0], [0.0, 0.0, 46.014]], "sites_fractional": [["Si", 0.998, 0.5028, 0.5949], ["Si", 0.1608, 0.8293, 0.5957], ["Si", 0.0035, 0.0016, 0.5959], ["Si", 0.1686, 0.3337, 0.5948], ["Si", 0.3303, 0.6702, 0.5954], ["Si", 0.3329, 0.1636, 0.5967], ["Si", 0.4965, 0.5017, 0.5956], ["Si", 0.6604, 0.8315, 0.5959], ["Si", 0.4982, 0.0005, 0.5948], ["Si", 0.666, 0.3319, 0.5959], ["Si", 0.8258, 0.6634, 0.5969], ["Si", 0.8326, 0.1651, 0.5963], ["C", 0.1638, 0.6667, 0.5813], ["C", 0.3295, 0.9973, 0.5822], ["C", 0.1684, 0.1668, 0.5819], ["C", 0.3318, 0.5022, 0.5818], ["C", 0.4981, 0.8347, 0.5815], ["C", 0.4986, 0.333, 0.5832], ["C", 0.6635, 0.6666, 0.5821], ["C", 0.8328, 0.9989, 0.5831], ["C", 0.6672, 0.1667, 0.5821], ["C", 0.83, 0.4998, 0.5822], ["C", 0.9951, 0.8309, 0.5828], ["C", 0.9989, 0.3333, 0.5828], ["Si", 0.1663, 0.6668, 0.5407], ["Si", 0.3322, 0.9992, 0.5411], ["Si", 0.1673, 0.1665, 0.541], ["Si", 0.3332, 0.5006, 0.5409], ["Si", 0.4996, 0.8335, 0.5408], ["Si", 0.4996, 0.3332, 0.5414], ["Si", 0.6663, 0.6666, 0.5411], ["Si", 0.8331, 0.9997, 0.5414], ["Si", 0.6671, 0.1667, 0.541], ["Si", 0.8325, 0.5001, 0.5411], ["Si", 0.9987, 0.8325, 0.5413], ["Si", 0.9995, 0.3331, 0.5412], ["C", 0.1667, 0.5, 0.5273], ["C", 0.3333, 0.8333, 0.5273], ["C", 0.1667, 1.0, 0.5273], ["C", 0.3333, 0.3333, 0.5273], ["C", 0.5, 0.6667, 0.5273], ["C", 0.5, 0.1667, 0.5273], ["C", 0.6667, 0.5, 0.5273], ["C", 0.8333, 0.8333, 0.5273], ["C", 0.6667, 1.0, 0.5273], ["C", 0.8333, 0.3333, 0.5273], ["C", 0.0, 0.6667, 0.5273], ["C", 0.0, 0.1667, 0.5273], ["Si", 0.1667, 0.5, 0.4861], ["Si", 0.3333, 0.8333, 0.4861], ["Si", 0.1667, 1.0, 0.4861], ["Si", 0.3333, 0.3333, 0.4861], ["Si", 0.5, 0.6667, 0.4861], ["Si", 0.5, 0.1667, 0.4861], ["Si", 0.6667, 0.5, 0.4861], ["Si", 0.8333, 0.8333, 0.4861], ["Si", 0.6667, 1.0, 0.4861], ["Si", 0.8333, 0.3333, 0.4861], ["Si", 0.0, 0.6667, 0.4861], ["Si", 0.0, 0.1667, 0.4861], ["C", 0.1667, 0.6667, 0.4724], ["C", 0.3333, 0.0, 0.4724], ["C", 0.1667, 0.1667, 0.4724], ["C", 0.3333, 0.5, 0.4724], ["C", 0.5, 0.8333, 0.4724], ["C", 0.5, 0.3333, 0.4724], ["C", 0.6667, 0.6667, 0.4724], ["C", 0.8333, 0.0, 0.4724], ["C", 0.6667, 0.1667, 0.4724], ["C", 0.8333, 0.5, 0.4724], ["C", 0.0, 0.8333, 0.4724], ["C", 0.0, 0.3333, 0.4724], ["Si", 0.1667, 0.6667, 0.4314], ["Si", 0.3333, 0.0, 0.4314], ["Si", 0.1667, 0.1667, 0.4314], ["Si", 0.3333, 0.5, 0.4314], ["Si", 0.5, 0.8333, 0.4314], ["Si", 0.5, 0.3333, 0.4314], ["Si", 0.6667, 0.6667, 0.4314], ["Si", 0.8333, 0.0, 0.4314], ["Si", 0.6667, 0.1667, 0.4314], ["Si", 0.8333, 0.5, 0.4314], ["Si", 0.0, 0.8333, 0.4314], ["Si", 0.0, 0.3333, 0.4314], ["C", 1.0, 0.5, 0.4178], ["C", 0.1667, 0.8333, 0.4178], ["C", 0.0, 0.0, 0.4178], ["C", 0.1667, 0.3333, 0.4178], ["C", 0.3333, 0.6667, 0.4178], ["C", 0.3333, 0.1667, 0.4178], ["C", 0.5, 0.5, 0.4178], ["C", 0.6667, 0.8333, 0.4178], ["C", 0.5, 1.0, 0.4178], ["C", 0.6667, 0.3333, 0.4178], ["C", 0.8333, 0.6667, 0.4178], ["C", 0.8333, 0.1667, 0.4178], ["Si", 1.0, 0.5, 0.3767], ["Si", 0.1667, 0.8333, 0.3767], ["Si", 0.0, 0.0, 0.3767], ["Si", 0.1667, 0.3333, 0.3767], ["Si", 0.3333, 0.6667, 0.3767], ["Si", 0.3333, 0.1667, 0.3767], ["Si", 0.5, 0.5, 0.3767], ["Si", 0.6667, 0.8333, 0.3767], ["Si", 0.5, 1.0, 0.3767], ["Si", 0.6667, 0.3333, 0.3767], ["Si", 0.8333, 0.6667, 0.3767], ["Si", 0.8333, 0.1667, 0.3767], ["C", 0.1667, 0.6667, 0.363], ["C", 0.3333, 0.0, 0.363], ["C", 0.1667, 0.1667, 0.363], ["C", 0.3333, 0.5, 0.363], ["C", 0.5, 0.8333, 0.363], ["C", 0.5, 0.3333, 0.363], ["C", 0.6667, 0.6667, 0.363], ["C", 0.8333, 0.0, 0.363], ["C", 0.6667, 0.1667, 0.363], ["C", 0.8333, 0.5, 0.363], ["C", 0.0, 0.8333, 0.363], ["C", 0.0, 0.3333, 0.363], ["H", 0.1667, 0.6667, 0.3397], ["H", 0.3333, 0.0, 0.3397], ["H", 0.1667, 0.1667, 0.3397], ["H", 0.3333, 0.5, 0.3397], ["H", 0.5, 0.8333, 0.3397], ["H", 0.5, 0.3333, 0.3397], ["H", 0.6667, 0.6667, 0.3397], ["H", 0.8333, 0.0, 0.3397], ["H", 0.6667, 0.1667, 0.3397], ["H", 0.8333, 0.5, 0.3397], ["H", 0.0, 0.8333, 0.3397], ["H", 0.0, 0.3333, 0.3397], ["Si", 0.0019, 0.4998, 0.0021], ["Si", 0.1713, 0.8359, 0.9992], ["Si", 0.0012, 0.0003, 0.9982], ["Si", 0.1685, 0.3331, 0.9995], ["Si", 0.3332, 0.6607, 0.9996], ["Si", 0.3347, 0.1712, 0.9973], ["Si", 0.5059, 0.5034, 0.9997], ["Si", 0.6681, 0.8317, 0.0005], ["Si", 0.4966, 0.9955, 0.9993], ["Si", 0.6681, 0.3325, 0.0], ["Si", 0.8363, 0.6677, 0.002], ["Si", 0.8345, 0.1675, 0.0006], ["C", 0.1682, 0.6676, 0.0133], ["C", 0.335, 0.0036, 0.0127], ["C", 0.1681, 0.1666, 0.0128], ["C", 0.3368, 0.4973, 0.0135], ["C", 0.5003, 0.8315, 0.0129], ["C", 0.5028, 0.3344, 0.012], ["C", 0.669, 0.6673, 0.0152], ["C", 0.8342, 0.0006, 0.0128], ["C", 0.6647, 0.164, 0.0129], ["C", 0.834, 0.4986, 0.014], ["C", 0.0041, 0.8347, 0.0129], ["C", 0.0021, 0.3332, 0.0143], ["Si", 0.1669, 0.667, 0.0546], ["Si", 0.3333, 0.001, 0.0541], ["Si", 0.1671, 0.1665, 0.054], ["Si", 0.3342, 0.4992, 0.0545], ["Si", 0.5, 0.8329, 0.0543], ["Si", 0.5001, 0.3332, 0.0541], ["Si", 0.6664, 0.6666, 0.0553], ["Si", 0.8336, 0.0003, 0.0543], ["Si", 0.6656, 0.1657, 0.0545], ["Si", 0.833, 0.4995, 0.0551], ["Si", 0.0014, 0.8342, 0.0544], ["Si", 0.0007, 0.333, 0.055], ["C", 0.1667, 0.5, 0.0683], ["C", 0.3333, 0.8333, 0.0683], ["C", 0.1667, 1.0, 0.0683], ["C", 0.3333, 0.3333, 0.0683], ["C", 0.5, 0.6667, 0.0683], ["C", 0.5, 0.1667, 0.0683], ["C", 0.6667, 0.5, 0.0683], ["C", 0.8333, 0.8333, 0.0683], ["C", 0.6667, 1.0, 0.0683], ["C", 0.8333, 0.3333, 0.0683], ["C", 0.0, 0.6667, 0.0683], ["C", 0.0, 0.1667, 0.0683], ["Si", 0.1667, 0.5, 0.1094], ["Si", 0.3333, 0.8333, 0.1094], ["Si", 0.1667, 1.0, 0.1094], ["Si", 0.3333, 0.3333, 0.1094], ["Si", 0.5, 0.6667, 0.1094], ["Si", 0.5, 0.1667, 0.1094], ["Si", 0.6667, 0.5, 0.1094], ["Si", 0.8333, 0.8333, 0.1094], ["Si", 0.6667, 1.0, 0.1094], ["Si", 0.8333, 0.3333, 0.1094], ["Si", 0.0, 0.6667, 0.1094], ["Si", 0.0, 0.1667, 0.1094], ["C", 0.1667, 0.6667, 0.1231], ["C", 0.3333, 0.0, 0.1231], ["C", 0.1667, 0.1667, 0.1231], ["C", 0.3333, 0.5, 0.1231], ["C", 0.5, 0.8333, 0.1231], ["C", 0.5, 0.3333, 0.1231], ["C", 0.6667, 0.6667, 0.1231], ["C", 0.8333, 0.0, 0.1231], ["C", 0.6667, 0.1667, 0.1231], ["C", 0.8333, 0.5, 0.1231], ["C", 0.0, 0.8333, 0.1231], ["C", 0.0, 0.3333, 0.1231], ["Si", 0.1667, 0.6667, 0.1642], ["Si", 0.3333, 0.0, 0.1642], ["Si", 0.1667, 0.1667, 0.1642], ["Si", 0.3333, 0.5, 0.1642], ["Si", 0.5, 0.8333, 0.1642], ["Si", 0.5, 0.3333, 0.1642], ["Si", 0.6667, 0.6667, 0.1642], ["Si", 0.8333, 0.0, 0.1642], ["Si", 0.6667, 0.1667, 0.1642], ["Si", 0.8333, 0.5, 0.1642], ["Si", 0.0, 0.8333, 0.1642], ["Si", 0.0, 0.3333, 0.1642], ["C", 1.0, 0.5, 0.1777], ["C", 0.1667, 0.8333, 0.1777], ["C", 0.0, 0.0, 0.1777], ["C", 0.1667, 0.3333, 0.1777], ["C", 0.3333, 0.6667, 0.1777], ["C", 0.3333, 0.1667, 0.1777], ["C", 0.5, 0.5, 0.1777], ["C", 0.6667, 0.8333, 0.1777], ["C", 0.5, 1.0, 0.1777], ["C", 0.6667, 0.3333, 0.1777], ["C", 0.8333, 0.6667, 0.1777], ["C", 0.8333, 0.1667, 0.1777], ["Si", 1.0, 0.5, 0.2189], ["Si", 0.1667, 0.8333, 0.2189], ["Si", 0.0, 0.0, 0.2189], ["Si", 0.1667, 0.3333, 0.2189], ["Si", 0.3333, 0.6667, 0.2189], ["Si", 0.3333, 0.1667, 0.2189], ["Si", 0.5, 0.5, 0.2189], ["Si", 0.6667, 0.8333, 0.2189], ["Si", 0.5, 1.0, 0.2189], ["Si", 0.6667, 0.3333, 0.2189], ["Si", 0.8333, 0.6667, 0.2189], ["Si", 0.8333, 0.1667, 0.2189], ["C", 0.1667, 0.6667, 0.2326], ["C", 0.3333, 0.0, 0.2326], ["C", 0.1667, 0.1667, 0.2326], ["C", 0.3333, 0.5, 0.2326], ["C", 0.5, 0.8333, 0.2326], ["C", 0.5, 0.3333, 0.2326], ["C", 0.6667, 0.6667, 0.2326], ["C", 0.8333, 0.0, 0.2326], ["C", 0.6667, 0.1667, 0.2326], ["C", 0.8333, 0.5, 0.2326], ["C", 0.0, 0.8333, 0.2326], ["C", 0.0, 0.3333, 0.2326], ["H", 0.1667, 0.6667, 0.2558], ["H", 0.3333, 0.0, 0.2558], ["H", 0.1667, 0.1667, 0.2558], ["H", 0.3333, 0.5, 0.2558], ["H", 0.5, 0.8333, 0.2558], ["H", 0.5, 0.3333, 0.2558], ["H", 0.6667, 0.6667, 0.2558], ["H", 0.8333, 0.0, 0.2558], ["H", 0.6667, 0.1667, 0.2558], ["H", 0.8333, 0.5, 0.2558], ["H", 0.0, 0.8333, 0.2558], ["H", 0.0, 0.3333, 0.2558], ["O", 0.2326, 0.5107, 0.6822], ["Si", 0.9985, 0.4766, 0.7694], ["Si", 0.8385, 0.335, 0.9517], ["Dy", 0.8005, 0.2515, 0.8767], ["Dy", 0.0331, 0.3706, 0.6589], ["Dy", 0.1718, 0.5978, 0.7172], ["O", 0.7219, 0.6898, 0.9189], ["Dy", 0.1646, 0.1429, 0.787], ["O", 0.1915, 0.845, 0.9632], ["O", 0.5188, 0.8705, 0.8809], ["O", 0.7737, 0.5702, 0.8709], ["Dy", 0.8377, 0.952, 0.6588], ["Si", 0.3347, 0.9083, 0.9421], ["O", 0.8343, 0.1915, 0.9648], ["O", 0.0277, 0.383, 0.7434], ["O", 0.8346, 0.162, 0.6332], ["O", 0.2842, 0.5915, 0.8835], ["O", 0.3851, 0.7469, 0.8138], ["O", 0.1564, 0.1375, 0.7389], ["O", 0.1635, 0.3333, 0.9638], ["Dy", 0.7717, 0.8558, 0.7858], ["O", 0.3399, 0.19, 0.9615], ["O", 0.5959, 0.3758, 0.8077], ["O", 0.9969, 0.5993, 0.748], ["O", 0.8275, 0.8221, 0.7389], ["O", 0.3299, 0.682, 0.6304], ["O", 0.4999, 0.0127, 0.6303], ["O", 0.5985, 0.947, 0.7796], ["O", 0.1755, 0.0038, 0.8274], ["O", 0.3329, 0.1527, 0.6327], ["Dy", 0.3191, 0.9434, 0.6626], ["O", 0.2619, 0.066, 0.6931], ["O", 0.1662, 0.7784, 0.6957], ["Dy", 0.4957, 0.2664, 0.9179], ["O", 0.823, 0.6658, 0.9666], ["O", 0.8112, 0.6506, 0.633], ["Dy", 0.3016, 0.3893, 0.8723], ["O", 0.9705, 0.1585, 0.6853], ["O", 0.3716, 0.3555, 0.7735], ["O", 0.6729, 0.8102, 0.965], ["O", 0.6071, 0.3873, 0.7522], ["O", 0.1401, 0.3231, 0.9061], ["O", 0.2668, 0.4404, 0.8282], ["Dy", 0.6111, 0.447, 0.6629], ["O", 0.7974, 0.0444, 0.8759], ["Si", 0.7851, 0.7453, 0.707], ["Si", 0.0635, 0.8519, 0.8101], ["O", 0.0177, 0.0122, 0.6317], ["O", 0.5388, 0.5246, 0.9635], ["Si", 0.6704, 0.6146, 0.8872], ["O", 0.939, 0.848, 0.6888], ["O", 0.3675, 0.6999, 0.7437], ["O", 0.1016, 0.9113, 0.7764], ["O", 0.4933, 0.5085, 0.6314], ["O", 0.1309, 0.5227, 0.7908], ["O", 0.3, 0.1925, 0.8896], ["Dy", 0.5079, 0.9378, 0.7327], ["O", 0.6562, 0.9033, 0.8296], ["O", 0.4782, 0.9814, 0.9633], ["Dy", 0.2127, 0.2029, 0.6637], ["O", 0.308, 0.7679, 0.9219], ["Si", 0.6873, 0.6747, 0.9527], ["Dy", 0.1486, 0.1599, 0.9337], ["O", 0.6503, 0.8282, 0.6315], ["Dy", 0.1627, 0.585, 0.8379], ["Dy", 0.9795, 0.664, 0.6626], ["Si", 0.5222, 0.907, 0.812], ["Dy", 0.4024, 0.2457, 0.7238], ["Dy", 0.3571, 0.0469, 0.863], ["O", 0.356, 0.0217, 0.917], ["O", 0.9403, 0.4655, 0.6882], ["Dy", 0.8243, 0.5417, 0.8278], ["O", 0.984, 0.4797, 0.9655], ["O", 0.2596, 0.8092, 0.8662], ["Dy", 0.4475, 0.6426, 0.6619], ["O", 0.5142, 0.4702, 0.8936], ["O", 0.929, 0.4294, 0.8472], ["O", 0.5809, 0.2075, 0.8811], ["O", 0.7292, 0.1571, 0.7365], ["O", 0.6048, 0.2769, 0.6926], ["O", 0.996, 0.5111, 0.6304], ["O", 0.4072, 0.3785, 0.6859], ["Dy", 0.3545, 0.569, 0.7844], ["O", 0.6892, 0.3332, 0.9627], ["O", 0.0632, 0.7051, 0.8185], ["Si", 0.3489, 0.7643, 0.8878], ["Dy", 0.9435, 0.1571, 0.7345], ["O", 0.0022, 0.0039, 0.9634], ["Dy", 0.7881, 0.3988, 0.724], ["Si", 0.6681, 0.8927, 0.8656], ["O", 0.6665, 0.3247, 0.632], ["Dy", 0.6155, 0.1895, 0.7809], ["O", 0.66, 0.7381, 0.8684], ["O", 0.7624, 0.5837, 0.7009], ["O", 0.662, 0.7628, 0.6899], ["Si", 0.5478, 0.439, 0.7803], ["O", 0.5044, 0.044, 0.8216], ["O", 0.428, 0.0749, 0.7498], ["Dy", 0.1029, 0.9093, 0.7271], ["O", 0.148, 0.8191, 0.6316], ["O", 0.1742, 0.331, 0.6303], ["O", 0.8721, 0.3571, 0.9181], ["O", 0.5087, 0.9493, 0.6857], ["Dy", 0.6579, 0.1518, 0.6615], ["O", 0.9426, 0.0804, 0.7797], ["O", 0.8881, 0.7911, 0.8146], ["Dy", 0.1686, 0.5045, 0.933], ["O", 0.8383, 0.3843, 0.783], ["O", 0.5935, 0.6088, 0.7836], ["O", 0.3188, 0.6391, 0.9654]]}, "definitions": "The barrier for holes is the channel's valence edge less the insulator's, and that for electrons is the insulator's conduction edge less the channel's. By our own rule, the glass's valence edge passes over one filled level for every 20 anions, which in oxides usually puts it 0.2 to 0.7 eV under the highest, and with nitrogen can put it further. Its conduction edge passes over up to as many empty levels that are spread over fewer than ten atoms.", "run_times": ["r²SCAN and HSE06 on the channel's crystal in our DFT code (8 atoms): 8 s on 16 vCPUs (Intel Xeon).", "melt, quench and vibrations of the glass with PET-MAD, 6 runs (106 atoms): 1,782 to 1,989 s each on 4 vCPUs (AMD EPYC).", "r²SCAN relaxation of the glass in our DFT code, 6 runs (106 atoms): 130 to 614 s each on 16 vCPUs (AMD EPYC, Intel Xeon).", "levels of the glass in our DFT code, once with HSE06 and twice with dielectric-dependent PBE0, 6 runs (106 atoms): 234 to 644 s each on 16 vCPUs (AMD EPYC, Intel Xeon).", "melt and quench of the insulator on the channel with PET-MAD, 10 runs (278 atoms): 662 to 10,137 s each on 16 vCPUs (AMD EPYC, Intel Xeon).", "r²SCAN relaxation of the stack in our DFT code, 10 runs (374 atoms): 207 to 445 s each on 16 vCPUs (AMD EPYC, Intel Xeon)."]}